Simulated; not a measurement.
{"formula": "YScO2(O2)", "space_group": "Cm", "property": "point defect", "of": {"defect": "S on O's site", "site": ["O", "2a", 0.7762, 0, 0.6639]}, "method": {"name": "r²SCAN supercell at one k-point, searched from several starting structures in PBEsol, relaxed in VASP, given its energies by single points in our DFT code, corrected for its size, and set against HSE06's band edges", "program": "VASP 6.6.1 for the supercells' structures, with our DFT code for their energies, our DFT code for the band edges and the permittivity, and pydefect 0.10.1 for the correction", "known_error": "This sort of defect wasn't checked systematically, but donors' levels deeper than 0.1 eV were 0.4 eV from measured ones on average, and anion vacancies' 0.6 eV; formation energies were 0.5 eV off for Schottky and Frenkel pairs, nearly all in halides, and a like calculation of neutral oxygen vacancies was 0.8 eV off. All those tests but the oxygen vacancies' had VASP's energies for the supercells, and not our DFT code's. The cells weren't relaxed again in our DFT code, which would usually change the energies only slightly."}, "notes": ["The remaining notes are on the crystal's structure and ground state.", "The gap in r²SCAN is typically 20 to 30% too narrow, by our tests."], "caution": "Some of these results are doubtful; see the notes after them.", "structure": {"cell": {"a": 6.687, "b": 3.558, "c": 5.945, "beta": 96.06}, "sites": [["Y", "2a", 0, 0, 0], ["Sc", "2a", 0.3608, 0, 0.4551], ["O", "2a", 0.038, 0, 0.3874], ["O", "2a", 0.3278, 0, 0.0969], ["O", "2a", 0.5855, 0, 0.7637], ["O", "2a", 0.7762, 0, 0.6639]], "relaxed_in": "r²SCAN", "starting_structure": "a calculated one from the Alexandria database"}, "values": {"host_band_gap_eV": 5.45, "stable_charges": null, "transition_levels": [{"charges": "+4/+3", "above_valence_band_eV": null, "below_conduction_band_eV": null}, {"charges": "+3/+2", "above_valence_band_eV": null, "below_conduction_band_eV": null}, {"charges": "+2/0", "above_valence_band_eV": null, "below_conduction_band_eV": null}], "formation_energy_with_fermi_level_at_valence_band_top_eV": {"+4": null, "+3": null, "+2": null, "+1": 7.92, "0": 9.18}, "formation_energy_with_fermi_level_in_mid_gap_eV": null, "growth_for_these_energies": {"chemical_potentials_from_elements_at_0_K_eV": {"S": -7.17, "O": 0.0}, "in_equilibrium_with": ["the phases into which the crystal would decompose, in its place", "solid Sc₂O₃ from the Materials Project", "solid Y₃ScO₆ (structure by analogy)", "solid Y₂O₂(SO₄) (structure by analogy)"]}, "unpaired_electrons": {"+4": null, "+3": 1, "+2": 0, "0": 0}}, "ground_state": {"method": "r²SCAN", "program": "our DFT code", "energy_above_hull_meV_per_atom": 76, "magnetic_order": "none"}, "notes_on_the_results": {"notes": ["Charges from +4 to −4 were calculated, in a supercell of 78 atoms whose images lie 9.8 Å apart. There, at one mean-value k-point, away from Γ, VASP relaxed 33 defect structures with PBEsol, and then, with r²SCAN, the best at each charge that the defect held. A relaxation stops, often at its first step in the second functional, once it is predicted to gain under 4 meV more in the first or 8 meV in the second, and that gain is counted. One that runs out of steps may have up to 50 meV left. The size correction (after Kumagai and Oba) uses a static permittivity of 11.9 to 13.9 by axis. Of three sites it is on the one that is lowest at a charge of 0, by 0.48 and 3.12 eV in PBEsol. Its other charges were started only there, and on another site its levels may differ. Of the four sites that O has, only three were calculated.", "Aligned by the mean electrostatic potential, HSE06's valence-band top lies 0.82 eV below r²SCAN's, and its conduction-band bottom 0.52 eV above r²SCAN's, whose gap is 4.11 eV with the supercell's settings. Unless it is said below, a deep level stays put while those edges move, so its depth changes by that edge's shift.", "The formation energies and levels are from single points in our DFT code with r²SCAN, at the same k-point, on the structures that VASP relaxed: the perfect cell's and the defect's at charges of +4, +3, +2, +1, 0, −1, −2, −3 and −4, and also as the trapped hole distorts it. The elements' energies are our DFT code's too, as the chemical potentials are. The structures, the spins, the orbitals that decide which states count and the relaxation that follows a capture are VASP's. So are r²SCAN's own gap and band edges above.", "At a charge of 0, it has 1 O at 1.63 Å, where O had 1 O at 1.46 Å. At a charge of −2, it has 1 O at 1.63 Å, where O had 1 O at 1.46 Å. At a charge of +3, with one unpaired electron and 89% of the atoms' spin on two O, it has 3 O at 1.51 to 1.53 Å, where O had 1 O at 1.46 Å, and lies 1.1 Å off the site, and one O atom has moved 1.3 Å towards the defect's site. At a charge of +4, it has 3 O at 1.52 Å, where O had 1 O at 1.46 Å, and lies 1.0 Å off the site, and one O atom has moved 1.1 Å towards the defect's site. At a charge of −4, it has 1 O at 1.64 Å, where O had 1 O at 1.46 Å.", "At a charge of +2 it or the atoms near it can rearrange, but the best such structure that was found misses being stable by 0.28 eV where it comes nearest: it has 2 O at 1.57 to 1.61 Å, where O had 1 O at 1.46 Å, and lies 0.4 Å off the site, and one O atom has moved 1.0 Å towards the defect's site.", "By these energies the crystal can't form from O₂ at 1000 K and 1 bar (−1.10 eV for O), so, of the growths that its competing phases allow, the one that needs the least of that gas is taken, whether or not it is the best. These energies put the crystal 71 meV per atom above its competing phases of other formulas, so it is taken as level with them, which narrows the chemical potentials' range or fixes them.", "At a charge of −4 at least one starting structure didn't settle, or rearranged the whole cell, and is left out.", "At a charge of −2, but for the move of the conduction-band bottom to HSE06's, electrons are bound hardly more deeply than in the perfect crystal, if at all, and may lie on the host. So that charge isn't counted. At a charge of −4, but for the move of the conduction-band bottom to HSE06's, electrons are bound hardly more deeply than in the perfect crystal, if at all, and may lie on the host. So that charge isn't counted. The closed shell at a charge of +2 came out unstable beside a stable open one, from whose structure it wasn't started. So a lower form or spin of it may have been missed, and its energy and levels aren't settled. That charge may be the lowest in mid-gap, so the energy there isn't settled. Whether a charge more negative than 0 is stable isn't known, since that turns on an energy that this method can't give.", "No growth is in equilibrium with so unstable a crystal. Its own atoms' chemical potentials are on average 0.07 eV higher than those that are used, and one element's may be many times that, which would shift the formation energies, but not the levels.", "The size correction reaches 2.8 eV, so the energy at a charge of +4 and +3 is less sure. An electron that might trap itself beside it wasn't sought. Only the nearest neighbours are listed, so longer bonds may be left out. HSE06 often makes so wide a gap too narrow, by a few tenths of an eV or, in the widest, by over 2 eV, so levels may lie further from one edge or both than is given, and one just inside the true gap may be missed. The edges' error also passes into the formation energies of charged states, and of those with a shallow or localised carrier.", "At one or more charges, the potentials at the distant atoms, on which the correction for the supercell's size is aligned, disagree among themselves. So that correction is unusually uncertain there, and the values that it's likeliest to spoil aren't given.", "With two or more holes, this defect may have a lower structure than the search found, since the atoms around it can then bond or move in more ways than were tried. So the values that this is likeliest to change aren't given, and the others are for the structures that were found."]}, "run_times": {"this_property": ["Our DFT code, r²SCAN single point (6 atoms, 128 k-points): 7 s on 4 vCPUs (Intel Xeon 6975P-C).", "Our DFT code, HSE06 single point with band energies (6 atoms, 100 k-points, bands at 5 k-points): 29 s on 16 vCPUs (AMD EPYC).", "Our DFT code, r²SCAN single point with band energies (6 atoms, 288 k-points, bands at 4 k-points): 7 s on 4 vCPUs (AMD EPYC).", "Our DFT code, r²SCAN DFPT Γ-point phonons, permittivity and Born charges with their ground state (6 atoms, 128 k-points, further k-points of its own for the field's response): 10 s on 16 vCPUs (AMD EPYC).", "pydefect, finite-size charge corrections, 52 runs: 2 to 8 s each on 4 vCPUs (AMD EPYC), summing to 2.9 min.", "Our DFT code, r²SCAN single point, 11 runs (78 atoms, 1 k-point): from 17 s to 44 s (spin-polarised, charged cell) on 4 vCPUs (Intel Xeon), summing to 5.1 min.", "Our DFT code, r²SCAN single point with band energies (6 atoms, 288 k-points, bands at 23 k-points): 10 s on 4 vCPUs (Intel Xeon).", "Its runs, timed or not, include those on the perfect crystal, and any on an element, but not those behind its hull of competing phases."]}}